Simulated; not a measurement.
{"formula": "Eu2O2(SO4)", "space_group": "C2/c", "property": "relaxed structure and ground state", "method": {"name": "LAK", "program": "VASP 6.6.1", "in_general": "The crystal is relaxed with density functional theory in VASP, a plane-wave PAW code, using LAK, a meta-GGA functional, with spin. DFT starts from a learned potential's guess (PET-MAD or PET-OMat) where that lies near the starting structure, and from the starting structure too where the guess goes far. A few collinear magnetic orders are tried wherever a moment survives, and the relaxation keeps the starting symmetry unless such an order lowers it. All this is at 0 K, for perfectly ordered crystals, without zero-point energy, spin–orbit coupling, a Hubbard U or long-range dispersion forces. VASP gives the energies, forces and stresses, and our own optimiser moves the atoms and the cell, with the stress corrected for the finite cutoff.", "caveats": ["The ground state's runs didn't search the filling of the open d or f shell, so a state of lower energy, perhaps with a gap, may have been missed."]}, "caution": "Some of these results are doubtful; see the notes after them.", "values": {"volume_Å3_per_atom": 12.75, "density_g_per_cm3": 6.25, "formation_energy_eV_per_atom": -2.546, "band_gap_eV": 0.0, "magnetic_order": "ferromagnetic", "net_spin_moment_μB_per_formula_unit": 12.0, "largest_atomic_spin_moment_μB": 6.06}, "structure": {"cell": {"a": 13.964, "b": 4.211, "c": 8.182, "beta": 107.46}, "sites": [["Eu", "8f", 0.1672, 0.0098, 0.0829], ["S", "4e", 0, 0.4477, 0.25], ["O", "8f", 0.0007, 0.2392, 0.3971], ["O", "8f", 0.0912, 0.3553, 0.7955], ["O", "8f", 0.246, 0.4809, 0.6229]], "relaxed_in": "LAK", "starting_structure": "a measured one from the Crystallography Open Database", "before_relaxation": {"space_group": "C2/c", "cell": {"a": 13.67, "b": 4.193, "c": 8.139, "beta": 107.46}, "sites": [["Eu", "8f", 0.1698, 0.0046, 0.0847], ["S", "4e", 0, 0.4598, 0.25], ["O", "8f", 0.0003, 0.2309, 0.3951], ["O", "8f", 0.0925, 0.3553, 0.7958], ["O", "8f", 0.2461, 0.4889, 0.6237]]}}, "measured": ["Measured at an unlisted temperature: a = 13.670 Å, b = 4.193 Å, c = 8.139 Å and β = 107.46° (Zeitschrift für anorganische und allgemeine Chemie 628, 2171, 2002; COD 1531329). The relaxed volume is 3.1% larger. In the measured cell, the relaxed fractional coordinates put every atom within 0.06 Å of its measured place."], "notes_on_the_results": {"notes": ["Relaxed Eu₂O₂(SO₄): space group C2/c, 18 atoms in the primitive cell, 12.75 Å³ per atom, 6.25 g/cm³", "Neighbours: Eu has 8 O at 2.32 to 2.76 Å [1 more O at 3.27 Å]. S has 4 O (2 at 1.47 and 2 at 1.49 Å). O1 has 1 S at 1.49 Å and 2 Eu at 2.59 Å. O2 has 1 S at 1.47 Å and 2 Eu at 2.70 and 2.76 Å. O3 has 4 Eu (1 at 2.32, 2 at 2.35 and 1 at 2.39 Å). The shortest Eu–Eu distance is 3.63 Å.", "Formation energy: −2.546 eV per atom, from hcp Eu (space group P6_3/mmc, ferromagnetic in LAK; LAK puts this form 55 meV per atom lower than bcc Eu), orthorhombic S₈ (space group Fddd) and O₂ molecules.", "A moment of about 6 μB marks Eu as trivalent, or nearly so. The real trivalent ion has no moment in its ground state, since its orbital moment, which is left out here, cancels its spin. Functionals also tend to put its one empty majority-spin 4f level too low, which can make a gap far too narrow.", "Magnetism: undecided, since the lowest states are too close to rank with confidence. One has opposed spins and no net moment, and the results here are for another, which is ferromagnetic, with a net moment of 12.00 μB per formula unit (μ₀M = 1.219 T). The moments within atomic spheres, whose radii are about 0.4 of each atom's shortest bond and so grow with it, are Eu 6.06, O3 −0.19 μB.", "This is the lowest state found from 11 collinear starts. On the structure relaxed from parallel spins, rougher runs with fewer k-points give the states these energies in meV per Eu, by the share of Eu–Eu pairs that are opposed: parallel, 0; none at 3.63 Å, none at 3.67 Å and all at 4.46 Å, +2.9; none at 3.63 Å, half at 3.67 Å and half at 4.46 Å, +12.6; half at 3.63 Å, half at 3.67 Å and half at 4.46 Å, +12.7; all at 3.63 Å, none at 3.67 Å and all at 4.46 Å, +13.6. With each relaxed and with the full k-points, the best other state lies 0.4 meV per Eu higher. The list leaves out further states, from +14.6 up.", "Band gap (LAK): none, or under 0.05 eV, as the valence and conduction bands touch or nearly do. The density of states at the Fermi level, averaged over about 0.1 eV, is 0.09 per eV per atom. Its spin polarisation is 100%, in favour of the majority spin. It is a half-metal: the minority spin has a gap of 5.61 eV, with the Fermi level 0.84 eV above the gap's lower edge. But LAK puts europium's filled 4f states too high, which often closes a gap, and makes what is said of the two spins unreliable. The electrons here nearly fill whole bands, so the real crystal may well be a semiconductor."], "on_the_method": {"caveats": ["A moment of about 6 μB marks Eu as trivalent, or nearly so. The real trivalent ion has no moment in its ground state, since its orbital moment, which is left out here, cancels its spin. Functionals also tend to put its one empty majority-spin 4f level too low, which can make a gap far too narrow.", "The density of states at the Fermi level, averaged over about 0.1 eV, is 0.09 per eV per atom. Its spin polarisation is 100%, in favour of the majority spin. It is a half-metal: the minority spin has a gap of 5.61 eV, with the Fermi level 0.84 eV above the gap's lower edge. But LAK puts europium's filled 4f states too high, which often closes a gap, and makes what is said of the two spins unreliable."]}}, "run_times": {"this_calculation": ["VASP, LAK single point (18 atoms, 24 k-points, spin-polarised, light settings): 19 min on 4 vCPUs (Intel Xeon).", "VASP, LAK single point, 15 runs (spin-polarised): from 5.4 min to 2.5 h (both of those: 18 atoms, 72 k-points, light settings) on 16 vCPUs, summing to 8.3 h.", "VASP, LAK single point (36 atoms, 120 k-points, spin-polarised): 2.4 h on 32 vCPUs (Intel Xeon).", "The learned potential PET-OMat, finite-difference Hessian to precondition DFT's relaxation, 2 runs: 11 s (18 atoms) and 15 s (36 atoms) on 4 vCPUs (AMD EPYC).", "VASP, LAK relaxation (18 atoms, 108 k-points, spin-polarised, 4 steps): 58 min on 16 vCPUs (AMD EPYC).", "VASP, LAK relaxation (36 atoms, 120 k-points, spin-polarised, 3 steps): 5.2 h on 32 vCPUs (AMD EPYC).", "VASP, LAK single point with band energies (18 atoms, 240 k-points, bands at 199 k-points, spin-polarised): 75 min on 32 vCPUs (AMD EPYC).", "Together these used 433 vCPU-hours."]}}